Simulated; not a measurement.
{"formula": "MgAl2O4", "space_group": "Pnma", "property": "point defect", "of": {"defect": "Si on Al's site", "site": ["Al", "4c", 0.0868, 0.25, 0.8967]}, "method": {"name": "HSE06 supercell at one k-point, with the atoms held where r²SCAN left them after a search in PBEsol, and corrected for its size", "program": "VASP 6.6.1, with our DFT code for the band gap and the permittivities, and pydefect 0.10.1 for the correction", "known_error": "Twenty donors' levels were 0.13 eV from measured ones on average, but the eight deeper than 0.1 eV were 0.3 off and the worst 1.2."}, "notes": ["Charges from +1 to −1 were calculated, in a supercell of 112 atoms whose images lie 10.3 Å apart. There, at one mean-value k-point, away from Γ, VASP relaxed twelve defect structures with PBEsol, and then, with r²SCAN, the best at each charge that the defect held. A relaxation stops, often at its first step in the second functional, once it is predicted to gain under 4 meV more in the first or 8 meV in the second, and that gain is counted. One that runs out of steps may have up to 50 meV left. The size correction (after Kumagai and Oba) uses a static permittivity of 12 to 20 by axis. Of two sites it is on the one that is lowest at a charge of +1, by 0.15 eV in PBEsol. Its other charges were started only there, and on another site its levels may differ.", "Only the nearest neighbours are listed, so longer bonds may be left out.", "The remaining notes are on the crystal's structure and ground state.", "The measured crystal that matches it was made under high pressure, and may be only metastable at normal pressure.", "A real form can lie above another if it is made at high pressure or temperature. DFT can also misrank two forms, as r²SCAN puts rutile above anatase, and hcp Co above bcc.", "The gap in r²SCAN is typically 20 to 30% too narrow, by our tests."], "caution": "Some of these results are doubtful; see the notes after them.", "values": {"host_band_gap_eV": 7.13, "stable_charges": null, "transition_levels": [{"charges": "+1/-1", "above_valence_band_eV": null, "below_conduction_band_eV": null}]}, "structure": {"cell": {"a": 8.661, "b": 2.784, "c": 9.932}, "sites": [["Mg", "4c", 0.2451, 0.25, 0.1524], ["Al", "4c", 0.0585, 0.25, 0.3834], ["Al", "4c", 0.0868, 0.25, 0.8967], ["O", "4c", 0.0883, 0.25, 0.5706], ["O", "4c", 0.2992, 0.25, 0.8315], ["O", "4c", 0.3799, 0.25, 0.5292], ["O", "4c", 0.4638, 0.25, 0.2838]], "relaxed_in": "r²SCAN", "starting_structure": "a measured one from the Crystallography Open Database"}, "ground_state": {"method": "r²SCAN", "program": "our DFT code", "energy_above_hull_meV_per_atom": 90, "magnetic_order": "none"}, "notes_on_the_results": {"notes": ["VASP then ran HSE06 on three of the defect's structures and on the perfect cell, with the atoms held. Those are the states that were stable in r²SCAN or might become so, and the hybrid hasn't tested any other charge. The valence-band top is the perfect cell's highest level, moved by r²SCAN's step from its k-point to the true top, and the gap of 7.1 eV is HSE06's by our DFT code.", "As the Fermi level rises through the gap, the defect's charge seems to go from +1 to −1. (+1/−1) isn't settled: at a charge of 0, the study in r²SCAN, with self-interaction taken out, traps its electron, and the hybrid binds it less than that study does, and by under 0.6 eV if at all, on a structure from that study. Whatever that state's energy, the charges +1 and −1 cross 6.39 eV above the valence-band top and 0.75 eV below the conduction-band bottom, so the donor level is at least that deep. The charge of −1 may not be stable at all, since the state at a charge of 0 may lie lower.", "Counting from the valence-band top, the study from r²SCAN's energies, in the same gap, has (+1/0) at 5.97 eV; (0/−1) unsettled at 7.02 eV. That study's energy at a charge of 0 isn't plain r²SCAN's, whose self-interaction tends to spread a carrier. The trapped electron's energy is taken from its orbital, as calculated in the same structure without that carrier. Not all of that study's levels are settled.", "At a charge of +1, it has 6 O at 1.76 to 1.87 Å, where Al had 6 O at 1.84 to 1.95 Å. At a charge of −1, it has 3 O at 1.74 to 1.89 Å, where Al had 6 O at 1.84 to 1.95 Å (of which 3 O are now 2.37 to 2.45 Å away).", "With self-interaction taken out, the study in r²SCAN traps an electron 1.17 eV from the conduction-band bottom, at a charge of 0. Methods can differ by half an eV or more on such a carrier, even on one structure.", "These further numbers aren't settled. A state at a charge of 0 isn't counted, since a carrier is bound less than in r²SCAN with its self-interaction taken out. If it is counted, then by HSE06's own states, at +1, 0 and −1, the metastable (+1/0) lies 0.14 eV below the conduction-band bottom.", "HSE06 often makes so wide a gap too narrow, by a few tenths of an eV or, in the widest, by over 2 eV, so levels may lie further from one edge or both than is given, and one just inside the true gap may be missed.", "The remaining notes are on the crystal's structure and ground state.", "The crystal lies 90 meV per atom above another structure of this formula, a measured one (COD 9005807) in space group Fd-3m."]}, "run_times": {"this_property": ["Our DFT code, r²SCAN single point (28 atoms, 40 k-points): 9 s on 4 vCPUs (AMD EPYC).", "Our DFT code, HSE06 single point (28 atoms, 24 k-points): 32 s on 16 vCPUs (AMD EPYC).", "Our DFT code, r²SCAN single point with band energies (28 atoms, 108 k-points, bands at 4 k-points): 39 s on 4 vCPUs (Intel Xeon).", "Our DFT code, r²SCAN DFPT Γ-point phonons, permittivity and Born charges with their ground state (28 atoms, 40 k-points, further k-points of its own for the field's response): 45 s on 16 vCPUs (AMD EPYC).", "pydefect, finite-size charge corrections, 17 runs: 2 to 3 s each on 4 vCPUs, summing to 36 s.", "Its runs, timed or not, include those on the perfect crystal, and the semilocal search for the defect's structures."]}}